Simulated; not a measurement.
{"formula": "In2AlP3", "space_group": "I-4m2", "property": "lattice thermal conductivity", "of": {"temperature_K": 600}, "method": {"name": "the phonons' Boltzmann equation with three-phonon, four-phonon and isotope scattering, and wave-like tunnelling between branches, on forces from r²SCAN", "program": "The DFT code, phono3py 4.13 and FourPhonon 1.3, with our own scripts for the force constants", "known_error": "In our test of r²SCAN near 300 K on 44 crystals that are bonded in three dimensions, it lay typically 13% above single crystals' measured values and 50% above polycrystals', and one in ten was off by a factor of 2."}, "notes": ["In and Al are ordered here on sites with like surroundings, over which a real sample may mix them at random. The conductivity is the ordered model's. Scattering by disorder is left out, so the disordered alloy's may be several times lower, above all where it mixes unlike masses.", "The conductivity is a mean over directions, for the perfect lattice as it is at 0 K, whether or not that survives to this temperature.", "The force constants were fitted to the forces in 156 randomly displaced supercells, with Born charges found by perturbation theory with r²SCAN.", "The strongest bonds set the cubic forces' share, which says little of a loosely held atom.", "The carriers' medians are weighted by the heat that each mode carries, and that of the free path needn't be the product of the other two. These medians follow whichever modes still carry the heat, so more scattering can raise them.", "Branches are counted from the lowest at each wavevector.", "The phonons' mesh has 1,734 wavevectors, and a listed mode's share of the heat is that of all its equivalent wavevectors together. The modes nearest Γ also stand for the longer waves that the mesh misses, so their shares, and those of the lowest frequencies, depend on the mesh. The four-phonon rates are sampled at random, so the lifetime and share of a mode that is scattered mostly that way can be far off.", "Tunnelling between branches is in the conductivity, and is left out of the shares of the heat and of the medians.", "The grains' walls are taken to scatter every phonon. The values by axis within one grain have the bulk crystal's tunnelling.", "An element's sites are numbered in the order in which the structure lists them.", "Wavevectors q are in the reciprocal axes of the conventional cell.", "The remaining notes are on the crystal's structure and ground state.", "The gap in r²SCAN is typically 20 to 30% too narrow, by our tests."], "structure": {"cell": {"a": 4.067, "c": 17.308}, "sites": [["In", "4e", 0, 0, 0.3377], ["Al", "2a", 0, 0, 0], ["P", "2c", 0, 0.5, 0.25], ["P", "4f", 0, 0.5, 0.5737]], "relaxed_in": "r²SCAN", "starting_structure": "a calculated one, made by putting other elements into a structure from the Materials Project or the Crystallography Open Database and relaxing it with the learned potential PET-OMat"}, "values": {"conductivity_W_per_m_K": 14, "conductivity_by_axis_W_per_m_K": {"a": 16, "b": 16, "c": 11}, "isotopically_pure_conductivity_W_per_m_K": 14, "conductivity_in_100_nm_grains_W_per_m_K": 5.9, "conductivity_by_axis_within_one_100_nm_grain_W_per_m_K": {"a": 7.2, "b": 7.2, "c": 3.1}, "frequency_below_which_heat_is_carried_in_100_nm_grains_cm-1": {"50%": 71, "90%": 176}, "percent_of_heat_by_the_lowest_three_branches_in_100_nm_grains": 54, "lattice_thermal_diffusivity_mm2_per_s": 8.5, "isochoric_heat_capacity_MJ_per_m3_K": 1.68, "heat_carriers": {"median_free_path_nm": 220, "median_speed_km_per_s": 2.8, "median_lifetime_ps": 75, "percent_of_heat_capacity_that_carries_half_the_heat": 0.66}, "frequency_below_which_heat_is_carried_cm-1": {"50%": 45, "90%": 136}, "percent_of_heat_by_frequency_cm-1": {"0 to 20": 4, "20 to 40": 38, "40 to 60": 27, "60 to 80": 12, "80 to 100": 4, "100 to 120": 1, "120 to 140": 5, "140 to 160": 2, "160 to 180": 2, "over 180": 4}, "percent_of_heat_by_branch": {"1": 30, "2": 26, "3": 22, "4": 4, "5": 4, "6": 4, "7 to 18": 10}, "modes_that_carry_the_most_heat": [{"branch": 3, "at": "q = (1/17, 0, 0)", "equivalent_wavevectors": 4, "frequency_cm-1": 28, "speed_km_per_s": 5.6, "lifetime_ps": 210, "percent_of_heat": 4.9}, {"branch": 3, "at": "q = (1/17, 0, 1/3)", "equivalent_wavevectors": 8, "frequency_cm-1": 46, "speed_km_per_s": 5.5, "lifetime_ps": 89, "percent_of_heat": 4.3}, {"branch": 2, "at": "q = (1/17, 0, 1/3)", "equivalent_wavevectors": 8, "frequency_cm-1": 23, "speed_km_per_s": 2.8, "lifetime_ps": 230, "percent_of_heat": 3.0}, {"branch": 1, "at": "q = (1/17, 0, 1/3)", "equivalent_wavevectors": 8, "frequency_cm-1": 22, "speed_km_per_s": 2.8, "lifetime_ps": 240, "percent_of_heat": 2.9}, {"branch": 1, "at": "q = (1/17, 1/17, 0)", "equivalent_wavevectors": 4, "frequency_cm-1": 22, "speed_km_per_s": 3.1, "lifetime_ps": 390, "percent_of_heat": 2.6}, {"branch": 3, "at": "q = (1/17, 1/17, 0)", "equivalent_wavevectors": 4, "frequency_cm-1": 36, "speed_km_per_s": 5.1, "lifetime_ps": 140, "percent_of_heat": 2.4}, {"branch": 2, "at": "q = (1/17, 1/17, 0)", "equivalent_wavevectors": 4, "frequency_cm-1": 23, "speed_km_per_s": 3.2, "lifetime_ps": 340, "percent_of_heat": 2.3}, {"branch": 1, "at": "q = (1/17, 0, 0)", "equivalent_wavevectors": 4, "frequency_cm-1": 12, "speed_km_per_s": 2.4, "lifetime_ps": 520, "percent_of_heat": 2.2}], "heat_capacity_weighted_anharmonic_linewidth_percent_of_frequency": 1.2, "cubic_forces_at_classical_thermal_displacements_percent_of_harmonic": 23, "four_phonon_percent_of_heat_carrying_phonons_scattering": 20, "tunnelling_percent_of_conductivity": 1}, "ground_state": {"method": "r²SCAN", "program": "dft", "energy_above_hull_meV_per_atom": 15, "magnetic_order": "none"}, "notes_on_the_results": {"notes": ["The conductivity would be 27% higher without four-phonon scattering, and 2% lower in the relaxation-time approximation.", "Our own correction for the longest sound waves, which phono3py's mesh samples poorly, gives 13% of the conductivity.", "By the fitted force constants, the lowest optical mode at Γ is 68 cm⁻¹, moving the atoms mostly perpendicular to c, with 85% of its kinetic energy on In and 14% on P; and the lowest mode of the waves that double the cell, at the zone-boundary point q = (0, 0, 1), is 53 cm⁻¹, moving the atoms mostly perpendicular to c, with 82% of its kinetic energy on In and 17% on P (11% on P1).", "A separate calculation of its harmonic spectrum, by frozen waves, found no imaginary mode at its own wavevectors."]}, "run_times": {"this_property": ["Drawing of randomly displaced supercells: 1 s on 4 vCPUs (AMD EPYC).", "r²SCAN single point, 159 runs: from 5 s (24 atoms, 2×2×2 k-mesh) to 55 s (30 atoms, 2×2×2 k-mesh) on 4 vCPUs, summing to 35 min.", "r²SCAN single point (30 atoms, 3×3×3 k-mesh): 8 s on 16 vCPUs (AMD EPYC).", "r²SCAN DFPT permittivity and Born charges with their ground state (6 atoms, 100 k-points, 600-point k-mesh for the density and further k-points of its own for the field's response): 48 s on 4 vCPUs (Intel Xeon 6975P-C).", "phono3py and FourPhonon, phonon Boltzmann transport with three-phonon scattering and randomly sampled four-phonon processes, after a fit of force constants to given forces (6 atoms, 1,734 three-phonon q-points): 8.8 min on 16 vCPUs (AMD EPYC).", "Together these used 4.8 vCPU-hours."]}}